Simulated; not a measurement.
{"formula": "Rb2TiCl4F2", "space_group": "C2/m", "property": "Bader charges", "method": {"name": "r²SCAN+rVV10, with Bader's analysis of the density", "program": "our DFT code", "known_error": "In our tests on over 100 crystals, our DFT code's and VASP's mean charges of an element differed by 0.01 e in the median, and by about 0.3 e at most, in perchlorates, where our DFT code's match a calculation with all the electrons."}, "notes": ["A Bader charge is not an oxidation state: in a salt it's usually smaller, and in an alloy it also counts how the atoms share the space.", "Our own script averages the atoms' charges, and gives any maximum of the density on a bond between two like atoms of a non-metal or metalloid to those atoms.", "The remaining notes are on the crystal's structure and ground state.", "The gap of a halide in r²SCAN+rVV10 is typically 25 to 35% too narrow, by our tests."], "structure": {"cell": {"a": 9.174, "b": 9.836, "c": 6.676, "beta": 132.98}, "sites": [["Rb", "4g", 0, 0.2153, 0], ["Ti", "2c", 0, 0, 0.5], ["Cl", "4h", 0, 0.2413, 0.5], ["Cl", "4i", 0.2847, 0, 0.9747], ["F", "4i", 0.1535, 0, 0.4156]], "relaxed_in": "r²SCAN+rVV10", "starting_structure": "a calculated one, made by putting other elements into a structure from the Materials Project or the Crystallography Open Database and relaxing it with the learned potential PET-OMat"}, "values": {"mean_charges_e": {"Rb": 0.89, "Ti": 2.27, "Cl": -0.66, "F": -0.7}, "mean_basin_volumes_Å3": {"Rb": 26.3, "Ti": 7.5, "Cl": 31.1, "F": 17.0}}, "ground_state": {"method": "r²SCAN+rVV10", "program": "our DFT code", "energy_above_hull_meV_per_atom": 19, "magnetic_order": "none"}, "run_times": {"this_property": ["Our DFT code, r²SCAN+rVV10 single point with Bader charges (9 atoms, 192 k-points): 40 s on 4 vCPUs (Intel Xeon)."]}}